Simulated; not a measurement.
{"material": "amorphous In₁₃S₆₆Te₂₁", "family": "selector and phase-change alloys", "design": {"base": "S", "second": "Te", "second_percent": 21, "third": "In", "third_percent": 13, "fourth": null, "fourth_percent": 0}, "nominal_atomic_percent": {"In": 13.0, "S": 66.0, "Te": 21.0}, "method": "One cell of this glass. A learned potential (a NEP) made a melt of about 100 atoms at 1400 K. The DFT code then cooled it on r²SCAN+rVV10's own forces, from 1200 to 300 K at 14 K/ps under 0.3 GPa, at Γ, with large-core PAW datasets, a cutoff of 300 eV, a smearing of 0.15 eV, steps of 7 fs and a loose convergence of the electrons. It then relaxed the atoms and the volume at 0 K, with its usual datasets. One cell's values scatter about the glass's. The load was chosen to bring six trial glasses near their measured densities when a learned potential cooled them. So fast a quench leaves more disorder than a real glass has, and the composition may really crystallise or unmix. The DFT code calculated the cells in r²SCAN+rVV10 at Γ, without spin. A cell counts as relaxed if no force is over 0.15 eV/Å. A learned potential proposes how the ions follow a strain or a field, and directions in which it slides are pinned. That can leave one cell's modulus a fifth too high. The moduli are Voigt's averages, an upper bound. Neighbours are counted within 0.4 Å of the sum of their covalent radii but not across four-membered rings, and their means are over the atoms. The mean bond length averages each kind of bond's median. The formation energy is from the elements' crystals, in the same build and at the same cutoff but on their own k-meshes, with no correction. The electrons' responses are plain r²SCAN's. ε∞ and the Born charges are by perturbation theory, on a shifted 2×2×2 mesh. The spectrum is the DFT code's, of independent electrons on a 2×2×2 mesh, with the empty bands raised by HSE06's shift. Tauc's line is fitted where α is 100,000 to 400,000 per cm. The index is at 1550 nm, from that spectrum alone. The index leaves out the defects' absorption, below the Tauc gap or under 0.25 eV in r²SCAN. From that cut up to the foot of the range of Tauc's fit, or to 0.2 eV above the cut if that is higher, ε₂ is capped by a curve of Tauc's form, (1 − cut/E)², which is scaled to meet the spectrum there, so that ε₂ falls to zero with no step. That shape is a choice. The cut, and the share of ε₂ that the cap keeps, are the whole glass's. A nearly gapless cell's index can be a fifth from the others'. In plain r²SCAN this cell's gap is 0.48 eV at Γ, but 0.35 eV on the spectrum's mesh, so a gap at Γ overstates its band gap.", "check_against_measurements": "None of these values has been checked against measurements.", "atoms_in_the_cell": {"In": 12, "S": 65, "Te": 21}, "density_g_per_cm3": 3.742, "youngs_modulus_gpa": null, "mean_coordination": 2.571, "mean_bond_length_angstrom": 2.43, "formation_energy_ev_per_atom": -0.102, "static_dielectric_constant": 19.099, "refractive_index": 2.788, "tauc_gap_ev": 1.151, "bulk_modulus_gpa": null, "shear_modulus_gpa": null, "electronic_dielectric_constant": 9.008, "hse06_gap_between_levels_at_gamma_ev": 0.733, "failures": [], "structure_relaxed_by_dft": {"cubic_cell_side_angstrom": 13.968, "positions_angstrom": {"In": [[13.508, 8.331, 13.277], [5.904, 11.504, 12.497], [0.164, 1.868, 4.696], [6.776, 1.016, 0.456], [11.23, 5.95, 10.03], [7.726, 11.449, 5.728], [0.243, 0.143, 1.157], [13.807, 8.698, 9.865], [9.264, 12.735, 13.066], [3.178, 9.629, 11.363], [2.682, 1.367, 13.093], [10.94, 2.43, 8.583]], "S": [[7.229, 0.888, 4.278], [5.37, 8.519, 10.553], [4.021, 5.461, 11.465], [4.087, 4.305, 13.09], [11.885, 8.031, 11.365], [0.276, 9.373, 3.203], [8.503, 13.275, 1.478], [0.042, 13.585, 3.506], [10.313, 4.871, 7.648], [1.966, 3.189, 3.538], [2.253, 7.704, 9.663], [2.465, 13.848, 6.228], [6.162, 6.374, 5.294], [1.315, 6.182, 1.538], [11.969, 9.498, 0.866], [9.912, 9.55, 8.013], [0.769, 10.066, 11.887], [4.639, 0.37, 9.278], [4.856, 2.441, 12.488], [7.517, 6.313, 0.256], [13.439, 10.452, 8.1], [1.864, 13.048, 13.578], [4.491, 5.383, 7.948], [5.6, 7.851, 2.204], [0.553, 6.058, 13.588], [6.981, 9.782, 10.723], [10.225, 1.385, 11.889], [7.191, 10.735, 3.385], [4.443, 9.84, 13.751], [11.769, 13.705, 0.508], [10.836, 5.96, 2.306], [8.095, 10.503, 13.756], [8.367, 2.835, 0.889], [8.124, 9.336, 7.076], [10.714, 4.824, 13.239], [10.754, 11.85, 11.303], [10.862, 8.985, 4.269], [1.541, 2.524, 11.044], [8.34, 5.466, 7.554], [12.5, 3.778, 10.022], [0.794, 0.853, 6.876], [7.684, 5.2, 9.471], [13.626, 9.332, 6.414], [8.335, 9.162, 12.203], [5.407, 12.298, 6.235], [7.006, 13.719, 12.246], [10.769, 6.534, 0.268], [4.931, 1.613, 7.778], [0.932, 2.485, 0.578], [2.872, 10.905, 8.312], [9.213, 1.41, 10.138], [13.652, 4.201, 6.336], [8.816, 6.534, 10.539], [4.679, 1.412, 1.648], [8.684, 12.952, 7.514], [5.191, 7.034, 6.97], [7.001, 2.107, 7.793], [12.565, 0.321, 9.194], [2.868, 10.111, 6.496], [11.859, 12.137, 5.733], [13.043, 6.749, 8.389], [13.214, 10.655, 1.978], [3.913, 12.035, 11.072], [12.278, 2.698, 3.094], [11.094, 1.489, 6.239]], "Te": [[10.716, 11.961, 8.005], [1.722, 5.4, 10.426], [8.099, 4.482, 13.085], [2.024, 8.501, 1.729], [4.946, 0.283, 3.775], [5.028, 9.775, 3.506], [7.177, 2.942, 5.573], [10.335, 12.07, 3.963], [10.419, 3.101, 4.621], [9.3, 7.383, 3.468], [10.434, 0.737, 2.388], [2.046, 5.297, 7.136], [3.422, 3.628, 5.345], [11.767, 7.684, 6.367], [13.473, 2.873, 12.281], [3.596, 11.417, 1.445], [12.247, 13.826, 11.456], [4.515, 6.027, 3.53], [13.376, 5.88, 4.703], [5.155, 11.942, 8.607], [1.73, 11.905, 4.94]]}}, "notes_on_the_results": {"why_null": "Values of youngs_modulus_gpa, bulk_modulus_gpa and shear_modulus_gpa that aren't known to be sound are left out."}, "run_times": ["melt and quench on a learned NEP in LAMMPS, and an anneal on PET-MAD-S 1.6, of which only 4 hot melts are used here, 6 runs (98 to 102 atoms): 1,458 to 1,749 s each on 4 vCPUs (AMD EPYC).", "r²SCAN+rVV10 dynamics in the DFT code, for one of a quench's four stages, 16 runs (98 to 102 atoms): 299 to 393 s each on one H100.", "r²SCAN+rVV10 relaxation, 4 runs (98 to 102 atoms): 118 to 247 s each on 8 vCPUs (AMD EPYC, Intel Xeon).", "r²SCAN optical spectrum and HSE06 levels in the DFT code, 4 runs (98 to 102 atoms): 72 to 222 s each on 16 vCPUs (AMD EPYC, Intel Xeon).", "r²SCAN+rVV10 elastic constants in the DFT code, with the ions' moves proposed by the learned potential PET-MAD-S 1.6, 4 runs (98 to 102 atoms): 264 to 325 s each on 16 vCPUs (AMD EPYC, Intel Xeon).", "r²SCAN response to a field in the DFT code, 4 runs (98 to 102 atoms): 17 to 20 s each on one H100.", "r²SCAN+rVV10 force constants in the DFT code, along moves proposed by the learned potential PET-MAD-S 1.6, 4 runs (98 to 102 atoms): 143 to 293 s each on 16 vCPUs (Intel Xeon)."]}